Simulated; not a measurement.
{"formula": "Ag2HgSnSe4", "space_group": "Pmn2_1", "property": "electron–phonon coupling and superconductivity", "method": {"name": "An attempt at harmonic phonons and their coupling to the electrons by linear response in r²SCAN, without spin–orbit coupling", "program": "dft", "known_error": "In our tests, several metals that have been made had an imaginary phonon in PBEsol, and of the 48 that didn't, three had one in r²SCAN."}, "notes": ["The second relaxation and the linear response have no dispersion forces.", "The remaining notes are on the crystal's structure and ground state.", "r²SCAN+rVV10 puts Cu's and Ag's filled d levels too high, so such a compound's gap is typically 0.6 to 1.1 eV too narrow, and can close."], "structure": {"cell": {"a": 8.386, "b": 7.45, "c": 7.073}, "sites": [["Ag", "4b", 0.2438, 0.1794, 0], ["Hg", "2a", 0, 0.3518, 0.4695], ["Sn", "2a", 0, 0.6678, 0.9791], ["Se", "2a", 0, 0.3489, 0.8529], ["Se", "2a", 0, 0.6828, 0.3408], ["Se", "4b", 0.2554, 0.1562, 0.3665]], "relaxed_in": "r²SCAN+rVV10", "starting_structure": "a measured one from the Crystallography Open Database"}, "values": {"electron_phonon_coupling_lambda": null, "superconducting_temperature_K": null}, "ground_state": {"method": "r²SCAN+rVV10", "program": "dft", "energy_above_hull_meV_per_atom": 14, "magnetic_order": "none"}, "notes_on_the_results": {"notes": ["No value is given. Its phonons are real at the calculated wavevectors but come out imaginary between them, as they do in a crystal that is nearly unstable, or on a mesh that is too coarse. One such is 0.4i meV, at q = (0, 0.12, 0) in the reciprocal axes of the cell that is given, which may be a real instability or the interpolation's fault. There were 2 runs, in which the phonons' mesh, the k-points and the Fermi surface's mesh stood for supercells of the following widths. At 11, 34 and 90 Å, some phonons came out imaginary between the calculated wavevectors. At 13, 27 and 107 Å, the same happened. No larger mesh was tried, by our limits on a calculation's memory and time. For the linear response, the crystal was first relaxed again in r²SCAN, where its volume is 2.0% larger. Spin–orbit coupling is left out, which may matter with Hg."]}, "run_times": {"this_property": ["r²SCAN single point (16 atoms, 24 k-points): 13 s on 4 vCPUs (AMD EPYC 9R45).", "r²SCAN single point (16 atoms, 200 k-points): 26 s on 16 vCPUs (AMD EPYC).", "r²SCAN relaxation (16 atoms, 96 k-points, 5 steps): 61 s on 4 vCPUs (Intel Xeon 6975P-C).", "r²SCAN DFPT electron–phonon coupling with its ground state, Boltzmann resistivity and Eliashberg equations, stopped early after an imaginary phonon, 2 runs (16 atoms, 4-point q-mesh): 78 min (32 k-points) and 2.4 h (108 k-points) on 60 vCPUs (Intel Xeon).", "Together these used 224 vCPU-hours."]}}